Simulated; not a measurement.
{"formula": "HfRhSn", "space_group": "P-62m", "property": "electric field gradients and quadrupole couplings", "method": {"name": "r²SCAN", "program": "dft", "known_error": "In our tests on 74 crystals, 83 quadrupole couplings of various elements lay typically 10% from the measured ones, and within 25% four times in five, though small ones can be far off."}, "notes": ["The gradients are for atoms at rest. Vzz is the tensor's principal value of largest size. A coupling is the size of eQVzz/h, for the isotope's tabulated quadrupole moment Q (Stone, IAEA, INDC(NDS)-0833, 2021). A site's number counts its element's sites in the structure's order.", "Spin–orbit coupling is left out, which can move the gradients at and beside Hf and Sn. In our tests it moved some heavy elements' by next to nothing, and Bi's in Bi₂Se₃ by over half.", "The remaining notes are on the crystal's structure and ground state.", "A real form can lie above another if it is made at high pressure or temperature. DFT can also misrank two forms, as r²SCAN puts rutile above anatase, and hcp Co above bcc."], "caution": "Some of these results are doubtful; see the notes after them.", "structure": {"cell": {"a": 7.345, "c": 3.597}, "sites": [["Hf", "3f", 0.3956, 0, 0], ["Rh", "1a", 0, 0, 0], ["Rh", "2d", "1/3", "2/3", 0.5], ["Sn", "3g", 0.7312, 0, 0.5]], "relaxed_in": "r²SCAN", "starting_structure": "a calculated one from the Materials Project"}, "values": {"sites": {"Hf": {"Vzz_1e21_V_per_m2": -8.1, "asymmetry": 0.96, "Vzz_axis": "at right angles to c", "isotope": "177Hf", "quadrupole_coupling_size_MHz": 660, "highest_NQR_line_MHz": 127}, "Rh1": {"Vzz_1e21_V_per_m2": 6.0, "asymmetry": 0.0}, "Rh2": {"Vzz_1e21_V_per_m2": 7.35, "asymmetry": 0.0}, "Sn": {"Vzz_1e21_V_per_m2": -5.2, "asymmetry": 0.95}}}, "ground_state": {"method": "r²SCAN", "program": "dft", "energy_above_hull_meV_per_atom": 17, "magnetic_order": "none"}, "notes_on_the_results": {"notes": ["At Rh1, Rh2 and Sn, a coarser mesh of k-points may change the gradient by up to a quarter, or by 0.04 × 10²¹ V/m² where it is small.", "Where the asymmetry is near 1, Vzz's sign and axis say little.", "The remaining notes are on the crystal's structure and ground state.", "The crystal lies 17 meV per atom above another structure of this formula, one from the Materials Project in space group P-62c."]}, "run_times": {"this_property": ["r²SCAN single point with electric field gradients (9 atoms, 2,783 k-points): 22 s on 16 vCPUs (AMD EPYC).", "r²SCAN single point with electric field gradients (9 atoms, 1,458 k-points): 52 s on 4 vCPUs (AMD EPYC).", "Together these used 9.3 vCPU-minutes."]}}